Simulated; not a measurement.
{"formula": "WMoS4", "space_group": "Cmm2", "property": "point defect", "of": {"defect": "S on W's site"}, "method": {"name": "r²SCAN+rVV10 supercell at one k-point, searched from several starting structures in PBEsol, corrected for its size, and set against HSE06's band edges", "program": "VASP 6.6.1, with our DFT code for the band edges and the permittivity, and pydefect 0.10.1 for the correction", "known_error": "This sort of defect wasn't checked systematically, but donors' levels deeper than 0.1 eV were 0.4 eV from measured ones on average, and anion vacancies' 0.6 eV; formation energies were 0.5 eV off for Schottky and Frenkel pairs, nearly all in halides, and a like calculation of neutral oxygen vacancies was 0.8 eV off."}, "notes": ["Charges from +2 to −4 were calculated, in a supercell of 48 atoms whose images lie 9.6 Å apart. There, at one mean-value k-point, away from Γ, VASP relaxed 28 defect structures with PBEsol, and then, with r²SCAN+rVV10, the best at each charge that the defect held. A relaxation stops, often at its first step in the second functional, once it is predicted to gain under 4 meV more in the first or 8 meV in the second, and that gain is counted. One that runs out of steps may have up to 50 meV left. The size correction (after Kumagai and Oba) uses a static permittivity of 5.3 to 14.0 by axis."], "caution": "Some of these results are doubtful; see the notes after them.", "structure": {"cell": {"a": 3.179, "b": 12.644, "c": 5.488}, "sites": [["W", "2a", 0, 0, 0], ["Mo", "2b", 0, 0.5, 0.4978], ["S", "4e", 0, 0.1233, 0.3318], ["S", "4e", 0, 0.3769, 0.833]], "relaxed_in": "r²SCAN+rVV10", "starting_structure": "a calculated one from the Open Quantum Materials Database"}, "values": {"host_band_gap_eV": 1.53, "stable_charges": [0, -1, -2], "transition_levels": [{"charges": "0/-1", "above_valence_band_eV": 0.75, "below_conduction_band_eV": 0.78}, {"charges": "-1/-2", "above_valence_band_eV": 1.33, "below_conduction_band_eV": 0.21}], "formation_energy_with_fermi_level_at_valence_band_top_eV": {"+1": 3.4, "0": 3.08, "-1": 3.83, "-2": 5.16, "-3": 7.16}, "formation_energy_with_fermi_level_in_mid_gap_eV": 3.06, "growth_for_these_energies": {"favours_the_defect": "most", "chemical_potentials_from_elements_at_0_K_eV": {"S": 0.0, "W": -2.75}, "in_equilibrium_with": ["elemental S", "solid MoS₂ from the Materials Project"]}, "opposite_growth": {"chemical_potentials_from_elements_at_0_K_eV": {"S": -1.38, "W": 0.0}, "in_equilibrium_with": ["elemental W", "solid MoS₂ from the Materials Project"], "adds_to_formation_energy_eV": 4.12}, "unpaired_electrons": {"0": 0, "-1": 1, "-2": 0}, "capture_of_a_carrier": {"charge_before": 0, "captures": "electron", "zero_phonon_line_eV": 0.78, "relaxation_energy_eV": 0.04, "mean_phonon_energy_meV": null, "huang_rhys_factor": null, "classical_barrier_to_nonradiative_capture_eV": null, "emission_peak_if_radiative_eV": 0.75, "emission_width_at_300_K_eV": 0.1}}, "ground_state": {"method": "r²SCAN+rVV10", "program": "our DFT code", "energy_above_hull_meV_per_atom": 3, "magnetic_order": "none"}, "notes_on_the_results": {"notes": ["Aligned by the mean electrostatic potential, HSE06's valence-band top lies 0.26 eV below r²SCAN+rVV10's, and its conduction-band bottom 0.19 eV above r²SCAN+rVV10's, whose gap is 1.08 eV with the supercell's settings. These values leave out spin–orbit coupling, which narrows the ground state's gap by 0.05 eV. Unless it is said below, a deep level stays put while those edges move, so its depth changes by that edge's shift.", "No positive state was found to be stable in the gap (though the crossing (+1/0) lies only 0.32 eV inside the valence band).", "At a charge of 0, it has 4 S at 2.28 to 2.32 Å, 1 Mo at 2.61 Å and 1 W at 2.62 Å, where W had 6 S at 2.40 Å (of which 2 S are now 3.07 Å away), and lies 0.8 Å off the site. At a charge of −1, with one unpaired electron and 64% of the atoms' spin on two Mo, it has 4 S at 2.29 to 2.32 Å, 1 Mo at 2.60 Å and 1 W at 2.62 Å, where W had 6 S at 2.40 Å (of which 2 S are now 3.08 Å away), and lies 0.7 Å off the site. At a charge of −2, it has 4 S at 2.30 to 2.33 Å, 1 W at 2.61 Å and 1 Mo at 2.62 Å, where W had 6 S at 2.40 Å (of which 2 S are now 3.06 to 3.09 Å away), and lies 0.7 Å off the site.", "These energies put the crystal 3 meV per atom above its competing phases of other formulas, which is within the functional's error, so it is taken as level with them, which narrows the chemical potentials' range or fixes them.", "At a charge of 0 the defect can capture an electron from the conduction-band bottom, which frees 0.78 eV. The atoms then move, by 0.5 amu^½ Å in mass-weighted distance, and give 0.04 eV to phonons, so the emission peaks at 0.75 eV. They relax too little within the cell for the phonons' energy to be told from noise, but by a classical estimate the band is 0.10 eV wide at half its height at 300 K. As it came, that energy is 40 meV, for a Huang–Rhys factor of 0.9, which is only for information. The two states' parabolas cross 3.8 eV up, which is the classical barrier to capture without light. Any error in HSE06's gap passes into these energies. With so little relaxation the barrier can't be told from noise either. In our tests in GaN, this method's emission peaks were 0.15 to 0.9 eV too low.", "That near the conduction-band bottom, and at so high a charge, (−1/−2) may not lie in the gap at all, given the error of the correction for the cell's size. Not every starting structure settled in the search for a distortion that traps a hole at a charge of −2, so a lower state at a charge of −1 may have been missed.", "With the Fermi level at the valence-band top, the formation energy is 5.11 eV at a charge of +2 and 9.86 eV at −4. By these runs those charges are never stable, and in a larger cell the defect may not keep them.", "At a charge of +1, where it isn't stable, the last carriers may be the band's own, which only so small a cell holds near the defect. Only the nearest neighbours are listed, so longer bonds may be left out.", "The remaining notes are on the crystal's structure and ground state.", "At its size, the gap in r²SCAN+rVV10 is typically 20 to 40% too narrow, by our tests, and can be under half the real one."]}, "run_times": {"this_property": ["Our DFT code, r²SCAN single point, 2 runs (6 atoms): 5 s (120 k-points) and 9 s (360 k-points) on 4 vCPUs (AMD EPYC).", "Our DFT code, r²SCAN single point with band energies, 4 runs (6 atoms): from 6 s (120 k-points, bands at 35 k-points) to 8 s (162 k-points, bands at 4 k-points) on 4 vCPUs (AMD EPYC), summing to 30 s.", "Our DFT code, HSE06 single point with band energies (6 atoms, 162 k-points, bands at 3 k-points): 60 s on 16 vCPUs (AMD EPYC).", "Our DFT code, r²SCAN DFPT Γ-point phonons, permittivity and Born charges with their ground state (6 atoms, 160 k-points, further k-points of its own for the field's response): 25 s on 16 vCPUs (AMD EPYC).", "pydefect, finite-size charge corrections, 31 runs: 2 to 4 s each on 4 vCPUs, summing to 80 s.", "Its runs, timed or not, include those on the perfect crystal, and any on an element, but not those behind its hull of competing phases."]}}